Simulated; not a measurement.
{"formula": "WRu4Ga3", "space_group": "R-3m", "property": "electric field gradients and quadrupole couplings", "method": {"name": "r²SCAN", "program": "dft", "known_error": "In our tests on 74 crystals, 83 quadrupole couplings of various elements lay typically 10% from the measured ones, and within 25% four times in five, though small ones can be far off."}, "notes": ["The gradients are for atoms at rest. Vzz is the tensor's principal value of largest size. A coupling is the size of eQVzz/h, for the isotope's tabulated quadrupole moment Q (Stone, IAEA, INDC(NDS)-0833, 2021). A site's number counts its element's sites in the structure's order.", "Spin–orbit coupling is left out, which can move the gradients at and beside W. In our tests it moved some heavy elements' by next to nothing, and Bi's in Bi₂Se₃ by over half.", "We haven't compared a gradient at W with measurement, so the known error doesn't cover it."], "caution": "Some of these results are doubtful; see the notes after them.", "structure": {"cell": {"a": 4.295, "c": 20.813}, "sites": [["W", "3a", 0, 0, 0], ["Ru", "6c", 0, 0, 0.1241], ["Ru", "6c", 0, 0, 0.3745], ["Ga", "3b", 0, 0, 0.5], ["Ga", "6c", 0, 0, 0.2496]], "relaxed_in": "r²SCAN", "starting_structure": "a calculated one from the Alexandria database"}, "values": {"sites": {"W": {"Vzz_1e21_V_per_m2": -0.82, "asymmetry": 0.0}, "Ru1": {"Vzz_1e21_V_per_m2": 2.83, "asymmetry": 0.0, "isotope": "101Ru", "quadrupole_coupling_size_MHz": 31.4, "highest_NQR_line_MHz": 9.43}, "Ru2": {"Vzz_1e21_V_per_m2": -1.45, "asymmetry": 0.0, "isotope": "101Ru", "quadrupole_coupling_size_MHz": 16.1, "highest_NQR_line_MHz": 4.84}, "Ga1": {"Vzz_1e21_V_per_m2": -0.26, "asymmetry": 0.0, "Vzz_axis": "along c (towards a neighbouring Ru)", "isotope": "69Ga", "quadrupole_coupling_size_MHz": 1.07, "highest_NQR_line_MHz": 0.533}, "Ga2": {"Vzz_1e21_V_per_m2": -0.32, "asymmetry": 0.0, "Vzz_axis": "along c (towards a neighbouring Ru)", "isotope": "69Ga", "quadrupole_coupling_size_MHz": 1.32, "highest_NQR_line_MHz": 0.659}}}, "ground_state": {"method": "r²SCAN", "program": "dft", "energy_above_hull_meV_per_atom": 0, "magnetic_order": "none"}, "notes_on_the_results": {"notes": ["By Löwdin's projections, Ga1's p orbital along the axis of Vzz holds 0.74 electrons, and the two across it 0.74 each on average; Ga2's p orbital along the axis of Vzz holds 0.78 electrons, and the two across it 0.77 each on average. These counts move charge from anions to cations, so they compare only between sites with like neighbours, and to about 0.03 electron. In our tests an imbalance of under 0.2 electron followed the gradient poorly.", "At W, Ru1 and Ru2, a coarser mesh of k-points may change the gradient by up to a quarter, or by 0.04 × 10²¹ V/m² where it is small."]}, "run_times": {"this_property": ["r²SCAN single point with electric field gradients (8 atoms, 4,000 k-points): 18 s on 16 vCPUs (AMD EPYC).", "r²SCAN single point with electric field gradients (8 atoms, 1,728 k-points): 25 s on 4 vCPUs (AMD EPYC).", "r²SCAN single point (8 atoms, 864 k-points): 29 s on 4 vCPUs (AMD EPYC).", "Together these used 8.4 vCPU-minutes."]}}